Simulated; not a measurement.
{"pair": "As–Br", "atomic_numbers": [33, 35], "series": ["Short-range repulsion between As and another atom", "Short-range repulsion between Br and another atom"], "about": "The energy of two neutral atoms as they're pushed together, over that of the separate atoms in the same method. It sets how an ion scatters and slows in plasma etching, sputtering and implantation. Each value is that of the lowest electronic state found with the nuclei at rest. A real collision can be too fast to stay in that state, and can eject electrons, and in a solid the neighbours change the last few eV.", "method": "All-electron calculations in PySCF, spin-unrestricted, with scalar relativity (spin-free X2C), Gaussian nuclei, density fitting and no spin–orbit coupling. The basis is Dyall's uncontracted all-electron triple-zeta one, to which we added even-tempered diffuse functions, and d and f functions in its gaps. It has no counterpoise correction. Of the functionals, r²SCAN is the main one, and only ωB97M-V has a term for dispersion.", "search": "At each distance r²SCAN searched the spins and the numbers of filled σ, π, δ and φ orbitals, in the like double-zeta basis, with real orbitals and the symmetry C2v. It moved one electron at a time, tried the neighbouring distances' configurations and orbitals, and tried opposite spins on the two atoms. The other methods ranked up to twelve of its configurations within 2 eV of its lowest, in that basis. Its own lowest few and each of theirs were then run in the triple-zeta basis, where each method gives its lowest. They all start from r²SCAN's orbitals, so they can miss a state that it puts higher or lacks, as where Hartree–Fock would part the two spins further, or slide into another of the same symmetry. No solution's stability was tested, so one may be a saddle point, and too high. For each free atom, up to eight within 2 eV were run in every method. A d-block atom was also run from every high-spin filling of its s and d orbitals, and of their hybrids. Under about 100 eV, Hartree–Fock then made a like search of its own for the pair, and gives the lower of its two results. MP2 and CCSD(T) weren't run on that search's states.", "correlated_methods": "CCSD(T) is unrestricted MP2 in the triple-zeta basis, plus the difference between CCSD(T) and MP2 in the double-zeta one, without its highest empty orbitals. For the pair it's the lowest over the configurations that are lowest in r²SCAN, ωB97M-V or MP2. A run with an amplitude over 0.6 has broken down, and isn't counted, for the pair or for an atom. CCSD(T) also needs the same Hartree–Fock determinant in both bases. So under 100 eV it isn't given where a jump in the difference between their MP2 correlation energies suggests otherwise, as at about 0.2% of points. MP2 and CCSD(T) correlate the outer 32 of the 68 electrons, and are given only at distances where a gap still lies between those and the rest. In MP2 tests of four heavy pairs that freeze shallow shells, that raised the repulsion by up to 4% at 20 to 110 eV, and by up to 16% at a few eV.", "formulas": "ZBL, Kr–C and Molière aren't calculations of this pair. They're the general screened Coulomb formulas that simulators of sputtering and implantation use, with the last two on Firsov's screening length, as in SDTrimSP's manual (Mutzke et al., report IPP 2019-02).", "numerical_checks": "A sample of 89 pairs was searched again, about twice as widely. Atoms with open d shells are the hardest to search, and there is one such atom in 39 of those pairs, and two in 14. Of the sample's 1845 distances, the second search was over 0.05 eV lower at 5 (at worst by 0.08 eV, for Mg–La at 2.2 Å, or 4% of its energy of 2.11 eV), and the first at 4 (at worst by 0.12 eV, for Br–Zr at 2 Å, or 7.1% of its energy of -1.67 eV). At 24 test geometries of 12 pairs, a much finer grid, exact integrals on the same density, and dropping fewer nearly dependent functions each moved r²SCAN's repulsion by at most 0.004 eV, and at most 0.7%.", "lab_check": "This sort of pair hasn't been checked against measurements, which we have only for pairs of noble gases. Pairs of noble gases missed our check against 26 curves of 14 pairs, which were fitted to the scattering of fast beams between 1954 and 1974, and mostly come from one review (Leonas, Sov. Phys. Usp. 15, 266 (1973)). At the middles of those curves, from 0.4 to 78 eV, r²SCAN's closest approach is off by a mean 5.4% (the mark was 5%, the signed mean is +3.7% and the worst 13%), CCSD(T)'s by 5.4% and the ZBL formula's by 9.7%. In its changes between pairs, of a mean 0.61 Å, r²SCAN is off by 21% (the mark was a third), with the right sign in 219 of the 222 over 0.1 Å.", "free_atoms_in_r²SCAN": {"As": {"spin": 3, "highest_filled_level_eV": -6.31}, "Br": {"spin": 1, "highest_filled_level_eV": -7.75}}, "energies_eV": [{"distance_Å": 0.25, "r²SCAN": 11672.5, "LDA": 11648.3, "PBE0": 11666.2, "ωB97M-V": 11672.5, "Hartree–Fock": 11679.3, "ZBL": 11774.3, "Kr–C": 11532.1, "Molière": 11581.9}, {"distance_Å": 0.3, "r²SCAN": 7523.2, "LDA": 7504.9, "PBE0": 7518.5, "ωB97M-V": 7523.6, "Hartree–Fock": 7529.7, "ZBL": 7610.1, "Kr–C": 7498.9, "Molière": 7812.0}, {"distance_Å": 0.35, "r²SCAN": 5025.0, "LDA": 5010.8, "PBE0": 5022.0, "ωB97M-V": 5026.1, "Hartree–Fock": 5031.2, "ZBL": 5135.9, "Kr–C": 5079.0, "Molière": 5513.4}, {"distance_Å": 0.4, "r²SCAN": 3514.6, "LDA": 3501.6, "PBE0": 3513.5, "ωB97M-V": 3516.8, "Hartree–Fock": 3528.1, "ZBL": 3585.1, "Kr–C": 3549.0, "Molière": 4016.6}, {"distance_Å": 0.45, "r²SCAN": 2508.6, "LDA": 2496.7, "PBE0": 2506.8, "ωB97M-V": 2509.7, "Hartree–Fock": 2517.5, "ZBL": 2571.4, "Kr–C": 2542.8, "Molière": 2993.8}, {"distance_Å": 0.5, "r²SCAN": 1832.5, "LDA": 1822.4, "PBE0": 1830.5, "ωB97M-V": 1833.1, "Hartree–Fock": 1838.1, "ZBL": 1885.5, "Kr–C": 1860.1, "Molière": 2269.2}, {"distance_Å": 0.6, "r²SCAN": 1050.5, "LDA": 1043.6, "PBE0": 1050.1, "ωB97M-V": 1052.2, "Hartree–Fock": 1057.1, "MP2": 1053.4, "CCSD(T)": 1053.8, "ZBL": 1068.0, "Kr–C": 1046.7, "Molière": 1351.0}, {"distance_Å": 0.7, "r²SCAN": 581.9, "LDA": 577.1, "PBE0": 581.8, "ωB97M-V": 583.1, "Hartree–Fock": 585.7, "MP2": 581.7, "CCSD(T)": 582.2, "ZBL": 637.4, "Kr–C": 620.5, "Molière": 830.9}, {"distance_Å": 0.8, "r²SCAN": 339.0, "LDA": 335.3, "PBE0": 339.1, "ωB97M-V": 340.1, "Hartree–Fock": 342.3, "MP2": 338.4, "CCSD(T)": 339.0, "ZBL": 395.4, "Kr–C": 382.4, "Molière": 522.6}, {"distance_Å": 0.9, "r²SCAN": 209.1, "LDA": 206.1, "PBE0": 209.4, "ωB97M-V": 210.2, "Hartree–Fock": 212.5, "MP2": 208.7, "CCSD(T)": 209.3, "ZBL": 252.9, "Kr–C": 242.7, "Molière": 334.1}, {"distance_Å": 1.0, "r²SCAN": 134.4, "LDA": 131.8, "PBE0": 134.7, "ωB97M-V": 135.3, "Hartree–Fock": 137.8, "MP2": 134.1, "CCSD(T)": 134.7, "ZBL": 165.7, "Kr–C": 157.5, "Molière": 216.3}, {"distance_Å": 1.1, "r²SCAN": 88.07, "LDA": 85.73, "PBE0": 88.31, "ωB97M-V": 88.81, "Hartree–Fock": 91.47, "MP2": 87.82, "CCSD(T)": 88.49, "ZBL": 111.0, "Kr–C": 103.9, "Molière": 141.4}, {"distance_Å": 1.2, "r²SCAN": 57.68, "LDA": 55.58, "PBE0": 57.88, "ωB97M-V": 58.29, "Hartree–Fock": 60.93, "MP2": 57.49, "CCSD(T)": 58.13, "ZBL": 75.7, "Kr–C": 69.51, "Molière": 93.28}, {"distance_Å": 1.3, "r²SCAN": 37.2, "LDA": 35.34, "PBE0": 37.36, "ωB97M-V": 37.7, "Hartree–Fock": 40.19, "MP2": 37.07, "CCSD(T)": 37.65, "ZBL": 52.53, "Kr–C": 46.96, "Molière": 61.95}, {"distance_Å": 1.4, "r²SCAN": 23.3, "LDA": 21.67, "PBE0": 23.43, "ωB97M-V": 23.72, "Hartree–Fock": 26.02, "MP2": 23.24, "CCSD(T)": 23.74, "ZBL": 37.02, "Kr–C": 31.98, "Molière": 41.39}, {"distance_Å": 1.5, "r²SCAN": 13.9, "LDA": 12.48, "PBE0": 14.03, "ωB97M-V": 14.27, "Hartree–Fock": 16.37, "MP2": 13.92, "CCSD(T)": 14.34, "ZBL": 26.47, "Kr–C": 21.93, "Molière": 27.79}, {"distance_Å": 1.6, "r²SCAN": 7.614, "LDA": 6.355, "PBE0": 7.727, "ωB97M-V": 7.94, "Hartree–Fock": 9.871, "MP2": 7.699, "CCSD(T)": 8.048, "ZBL": 19.17, "Kr–C": 15.12, "Molière": 18.74}, {"distance_Å": 1.8, "r²SCAN": 0.751, "LDA": -0.277, "PBE0": 0.85, "ωB97M-V": 1.019, "Hartree–Fock": 2.702, "MP2": 0.948, "CCSD(T)": 1.177, "ZBL": 10.41, "Kr–C": 7.283, "Molière": 8.624}, {"distance_Å": 2.0, "r²SCAN": -2.005, "LDA": -2.896, "PBE0": -1.913, "ωB97M-V": -1.765, "Hartree–Fock": -0.241, "MP2": -1.723, "CCSD(T)": -1.583, "ZBL": 5.883, "Kr–C": 3.557, "Molière": 4.017}, {"distance_Å": 2.2, "r²SCAN": -2.868, "LDA": -3.676, "PBE0": -2.777, "ωB97M-V": -2.638, "Hartree–Fock": -1.217, "MP2": -2.526, "CCSD(T)": -2.45, "ZBL": 3.43, "Kr–C": 1.755, "Molière": 1.89}], "closest_approach": {"about": "The turning point of a head-on collision with that energy in the centre-of-mass frame, by interpolating each method's energies.", "values": [{"energy_eV": 1, "distance_Å": {"r²SCAN": 1.788, "LDA": 1.744, "PBE0": 1.793, "ωB97M-V": 1.801, "Hartree–Fock": 1.89, "MP2": 1.797, "CCSD(T)": 1.809, "ZBL": 2.692, "Kr–C": 2.361, "Molière": 2.371}, "formulas'_errors_in_%_of_r²SCAN's_distance": {"ZBL": 50.5, "Kr–C": 32.0, "Molière": 32.6}, "of_the_methods_but_Hartree–Fock": {"spread_in_%_of_r²SCAN's_distance": 3.6, "against_ZBL": "all stop the atoms closer together"}}, {"energy_eV": 3, "distance_Å": {"r²SCAN": 1.713, "LDA": 1.679, "PBE0": 1.716, "ωB97M-V": 1.722, "Hartree–Fock": 1.787, "MP2": 1.718, "CCSD(T)": 1.727, "ZBL": 2.251, "Kr–C": 2.048, "Molière": 2.077}, "formulas'_errors_in_%_of_r²SCAN's_distance": {"ZBL": 31.4, "Kr–C": 19.6, "Molière": 21.3}, "of_the_methods_but_Hartree–Fock": {"spread_in_%_of_r²SCAN's_distance": 2.8, "against_ZBL": "all stop the atoms closer together"}}, {"energy_eV": 10, "distance_Å": {"r²SCAN": 1.557, "LDA": 1.536, "PBE0": 1.559, "ωB97M-V": 1.563, "Hartree–Fock": 1.598, "MP2": 1.558, "CCSD(T)": 1.564, "ZBL": 1.814, "Kr–C": 1.713, "Molière": 1.762}, "formulas'_errors_in_%_of_r²SCAN's_distance": {"ZBL": 16.5, "Kr–C": 10.0, "Molière": 13.1}, "of_the_methods_but_Hartree–Fock": {"spread_in_%_of_r²SCAN's_distance": 1.8, "against_ZBL": "all stop the atoms closer together"}}, {"energy_eV": 30, "distance_Å": {"r²SCAN": 1.347, "LDA": 1.335, "PBE0": 1.348, "ωB97M-V": 1.35, "Hartree–Fock": 1.368, "MP2": 1.346, "CCSD(T)": 1.35, "ZBL": 1.462, "Kr–C": 1.417, "Molière": 1.481}, "formulas'_errors_in_%_of_r²SCAN's_distance": {"ZBL": 8.6, "Kr–C": 5.2, "Molière": 9.9}, "of_the_methods_but_Hartree–Fock": {"spread_in_%_of_r²SCAN's_distance": 1.2, "against_ZBL": "all stop the atoms closer together"}}, {"energy_eV": 100, "distance_Å": {"r²SCAN": 1.07, "LDA": 1.064, "PBE0": 1.07, "ωB97M-V": 1.072, "Hartree–Fock": 1.078, "MP2": 1.069, "CCSD(T)": 1.071, "ZBL": 1.127, "Kr–C": 1.109, "Molière": 1.183}, "formulas'_errors_in_%_of_r²SCAN's_distance": {"ZBL": 5.3, "Kr–C": 3.7, "Molière": 10.6}, "of_the_methods_but_Hartree–Fock": {"spread_in_%_of_r²SCAN's_distance": 0.7, "against_ZBL": "all stop the atoms closer together"}}, {"energy_eV": 300, "distance_Å": {"r²SCAN": 0.824, "LDA": 0.822, "PBE0": 0.824, "ωB97M-V": 0.825, "Hartree–Fock": 0.827, "MP2": 0.824, "CCSD(T)": 0.824, "ZBL": 0.861, "Kr–C": 0.853, "Molière": 0.924}, "formulas'_errors_in_%_of_r²SCAN's_distance": {"ZBL": 4.5, "Kr–C": 3.4, "Molière": 12.2}, "of_the_methods_but_Hartree–Fock": {"spread_in_%_of_r²SCAN's_distance": 0.4, "against_ZBL": "all stop the atoms closer together"}}, {"energy_eV": 1000, "distance_Å": {"r²SCAN": 0.609, "LDA": 0.607, "PBE0": 0.609, "ωB97M-V": 0.609, "Hartree–Fock": 0.61, "MP2": 0.608, "CCSD(T)": 0.608, "ZBL": 0.612, "Kr–C": 0.608, "Molière": 0.661}, "formulas'_errors_in_%_of_r²SCAN's_distance": {"ZBL": 0.6, "Kr–C": 0.0, "Molière": 8.7}, "of_the_methods_but_Hartree–Fock": {"spread_in_%_of_r²SCAN's_distance": 0.2, "against_ZBL": "all stop the atoms closer together"}}, {"energy_eV": 3000, "distance_Å": {"r²SCAN": 0.4231, "LDA": 0.4225, "PBE0": 0.423, "ωB97M-V": 0.4232, "Hartree–Fock": 0.4237, "ZBL": 0.4263, "Kr–C": 0.4248, "Molière": 0.4496}, "formulas'_errors_in_%_of_r²SCAN's_distance": {"ZBL": 0.8, "Kr–C": 0.4, "Molière": 6.3}, "of_the_methods_but_Hartree–Fock": {"spread_in_%_of_r²SCAN's_distance": 0.2, "against_ZBL": "all stop the atoms closer together"}}]}, "momentum_transfer_cross_section": {"about": "The classical scattering integral of 1 − cos θ over the impact area, at that energy in the centre-of-mass frame, by our own quadrature. A calculated curve counts only where it's positive, so the pair's attraction is left out. The nuclear stopping is the energy that the moving atom loses to one at rest, integrated over the impact area, and so is that area times half its loss in a head-on collision. It's for the elements' mean masses, and leaves out electronic stopping.", "values": [{"energy_eV": 100, "area_Å²": {"r²SCAN": 4.23, "LDA": 4.18, "PBE0": 4.23, "ωB97M-V": 4.24, "Hartree–Fock": 4.31, "MP2": 4.22, "CCSD(T)": 4.24, "ZBL": 4.67, "Kr–C": 4.5, "Molière": 5.05}, "formulas'_errors_in_%_of_r²SCAN's_area": {"ZBL": 10.4, "Kr–C": 6.5, "Molière": 19.3}, "nuclear_stopping": {"As on Br": {"energy_in_the_laboratory_eV": 194, "eV_Å²": {"r²SCAN": 409.0, "ZBL": 452.0}}, "Br on As": {"energy_in_the_laboratory_eV": 207, "eV_Å²": {"r²SCAN": 436.0, "ZBL": 482.0}}}}, {"energy_eV": 300, "area_Å²": {"r²SCAN": 2.57, "LDA": 2.55, "PBE0": 2.57, "ωB97M-V": 2.58, "Hartree–Fock": 2.59, "MP2": 2.57, "CCSD(T)": 2.57, "ZBL": 2.8, "Kr–C": 2.74, "Molière": 3.19}, "formulas'_errors_in_%_of_r²SCAN's_area": {"ZBL": 8.9, "Kr–C": 6.7, "Molière": 24.0}, "nuclear_stopping": {"As on Br": {"energy_in_the_laboratory_eV": 581, "eV_Å²": {"r²SCAN": 747.0, "ZBL": 813.0}}, "Br on As": {"energy_in_the_laboratory_eV": 620, "eV_Å²": {"r²SCAN": 796.0, "ZBL": 867.0}}}}, {"energy_eV": 1000, "area_Å²": {"r²SCAN": 1.41, "LDA": 1.41, "PBE0": 1.41, "ωB97M-V": 1.41, "Hartree–Fock": 1.41, "MP2": 1.41, "CCSD(T)": 1.41, "ZBL": 1.47, "Kr–C": 1.45, "Molière": 1.73}, "formulas'_errors_in_%_of_r²SCAN's_area": {"ZBL": 4.5, "Kr–C": 3.0, "Molière": 22.3}, "nuclear_stopping": {"As on Br": {"energy_in_the_laboratory_eV": 1938, "eV_Å²": {"r²SCAN": 1370.0, "ZBL": 1430.0}}, "Br on As": {"energy_in_the_laboratory_eV": 2067, "eV_Å²": {"r²SCAN": 1460.0, "ZBL": 1520.0}}}}, {"energy_eV": 3000, "area_Å²": {"r²SCAN": 0.737, "LDA": 0.734, "PBE0": 0.737, "ωB97M-V": 0.737, "Hartree–Fock": 0.738, "ZBL": 0.747, "Kr–C": 0.741, "Molière": 0.857}, "formulas'_errors_in_%_of_r²SCAN's_area": {"ZBL": 1.4, "Kr–C": 0.5, "Molière": 16.3}, "nuclear_stopping": {"As on Br": {"energy_in_the_laboratory_eV": 5813, "eV_Å²": {"r²SCAN": 2140.0, "ZBL": 2170.0}}, "Br on As": {"energy_in_the_laboratory_eV": 6200, "eV_Å²": {"r²SCAN": 2280.0, "ZBL": 2310.0}}}}]}, "electronic_states": {"about": "In r²SCAN. The screening is the energy as a share of the bare nuclei's repulsion. The spin is the excess of electrons with one spin over those with the other, or 2S. Where S² is well over S(S + 1), the determinant mixes several spin states, and its spin needn't be the true ground state's. Other methods' spins are given where their lowest configuration's differs. A dipole is positive if the second atom's end is. The next configuration's energy is over the lowest's, and is given only where one that was run lies within 1 eV. It has to differ in its numbers of σ, π, δ or φ electrons, or of doubly filled orbitals.", "values": [{"distance_Å": 0.25, "screening": 0.175, "electrons": "27 σ, 29 π, 12 δ", "spin": 2, "S²": 2.0, "highest_filled_level_eV": -3.61, "dipole_D": -0.57, "next_configuration_eV": 0.04, "starts_tried": 11}, {"distance_Å": 0.3, "screening": 0.136, "electrons": "28 σ, 28 π, 12 δ", "spin": 0, "S²": 0.0, "highest_filled_level_eV": -3.26, "dipole_D": 2.25, "starts_tried": 12}, {"distance_Å": 0.35, "screening": 0.106, "electrons": "28 σ, 28 π, 12 δ", "spin": 0, "S²": 0.0, "highest_filled_level_eV": -4.23, "dipole_D": 1.99, "starts_tried": 10}, {"distance_Å": 0.4, "screening": 0.0845, "electrons": "28 σ, 28 π, 12 δ", "spin": 0, "S²": 0.0, "highest_filled_level_eV": -6.18, "dipole_D": 1.57, "starts_tried": 6}, {"distance_Å": 0.45, "screening": 0.0679, "electrons": "28 σ, 28 π, 12 δ", "spin": 0, "S²": 0.0, "highest_filled_level_eV": -3.66, "dipole_D": 0.71, "starts_tried": 16}, {"distance_Å": 0.5, "screening": 0.0551, "electrons": "28 σ, 28 π, 12 δ", "spin": 0, "S²": 0.0, "highest_filled_level_eV": -2.95, "dipole_D": 0.47, "spin_in_other_methods": {"Hartree–Fock": 4}, "next_configuration_eV": 0.11, "starts_tried": 27}, {"distance_Å": 0.6, "screening": 0.0379, "electrons": "29 σ, 30 π, 9 δ", "spin": 4, "S²": 6.01, "highest_filled_level_eV": -3.51, "dipole_D": 0.62, "next_configuration_eV": 0.69, "starts_tried": 19}, {"distance_Å": 0.7, "screening": 0.0245, "electrons": "30 σ, 30 π, 8 δ", "spin": 2, "S²": 2.02, "highest_filled_level_eV": -3.06, "dipole_D": 1.51, "starts_tried": 20}, {"distance_Å": 0.8, "screening": 0.0163, "electrons": "30 σ, 30 π, 8 δ", "spin": 2, "S²": 2.01, "highest_filled_level_eV": -3.07, "dipole_D": 1.68, "starts_tried": 17}, {"distance_Å": 0.9, "screening": 0.0113, "electrons": "30 σ, 30 π, 8 δ", "spin": 2, "S²": 2.01, "highest_filled_level_eV": -3.14, "dipole_D": 1.83, "starts_tried": 15}, {"distance_Å": 1.0, "screening": 0.00808, "electrons": "30 σ, 30 π, 8 δ", "spin": 2, "S²": 2.01, "highest_filled_level_eV": -3.24, "dipole_D": 1.96, "starts_tried": 15}, {"distance_Å": 1.1, "screening": 0.00583, "electrons": "30 σ, 30 π, 8 δ", "spin": 2, "S²": 2.01, "highest_filled_level_eV": -3.36, "dipole_D": 2.07, "starts_tried": 11}, {"distance_Å": 1.2, "screening": 0.00416, "electrons": "30 σ, 30 π, 8 δ", "spin": 2, "S²": 2.01, "highest_filled_level_eV": -3.5, "dipole_D": 2.14, "starts_tried": 10}, {"distance_Å": 1.3, "screening": 0.00291, "electrons": "30 σ, 30 π, 8 δ", "spin": 2, "S²": 2.01, "highest_filled_level_eV": -3.66, "dipole_D": 2.16, "starts_tried": 10}, {"distance_Å": 1.4, "screening": 0.00196, "electrons": "30 σ, 30 π, 8 δ", "spin": 2, "S²": 2.01, "highest_filled_level_eV": -3.85, "dipole_D": 2.12, "starts_tried": 10}, {"distance_Å": 1.5, "screening": 0.00125, "electrons": "30 σ, 30 π, 8 δ", "spin": 2, "S²": 2.01, "highest_filled_level_eV": -4.06, "dipole_D": 2.0, "starts_tried": 10}, {"distance_Å": 1.6, "screening": 0.000733, "electrons": "30 σ, 30 π, 8 δ", "spin": 2, "S²": 2.01, "highest_filled_level_eV": -4.29, "dipole_D": 1.8, "starts_tried": 8}, {"distance_Å": 1.8, "screening": 8.12e-05, "electrons": "30 σ, 30 π, 8 δ", "spin": 2, "S²": 2.01, "highest_filled_level_eV": -4.76, "dipole_D": 1.19, "starts_tried": 8}, {"distance_Å": 2.0, "screening": -0.000241, "electrons": "30 σ, 30 π, 8 δ", "spin": 2, "S²": 2.01, "highest_filled_level_eV": -5.24, "dipole_D": 0.38, "starts_tried": 8}, {"distance_Å": 2.2, "screening": -0.000379, "electrons": "30 σ, 30 π, 8 δ", "spin": 2, "S²": 2.01, "highest_filled_level_eV": -5.68, "dipole_D": -0.51, "starts_tried": 10}]}, "convergence_with_the_basis": [{"distance_Å": 0.45, "r²SCAN_eV": {"double_zeta": 2533.7, "triple_zeta": 2508.6, "quadruple_zeta": 2506.2}, "triple_over_quadruple_in_%": 0.1}, {"distance_Å": 0.8, "r²SCAN_eV": {"double_zeta": 340.9, "triple_zeta": 339.0, "quadruple_zeta": 338.3}, "triple_over_quadruple_in_%": 0.2}, {"distance_Å": 1.3, "r²SCAN_eV": {"double_zeta": 37.32, "triple_zeta": 37.2, "quadruple_zeta": 37.11}, "triple_over_quadruple_in_%": 0.2}, {"distance_Å": 1.6, "r²SCAN_eV": {"double_zeta": 7.666, "triple_zeta": 7.614, "quadruple_zeta": 7.585}, "triple_over_quadruple_in_%": 0.4}], "against_VASP": {"about": "How close VASP's PAW files can come. These are other runs than those above: r²SCAN without spin and with Fermi smearing of 0.3 eV, for the pair and its atoms, so that both codes treat spin and occupations alike. The values are free energies. VASP had its PBE-made files, a cubic box of 11 Å and the stated cutoff. Its error is against PySCF with all electrons, and includes those of its frozen cores, its overlapping spheres, its cutoff and its box, and that of PySCF's basis. The box's reached 3.5% in tests with Cs, at 3 eV. VASP's error is given as a percentage only where the all-electron repulsion is over 3 eV. A null is a run that didn't converge or finish, as VASP's may not where its spheres overlap far.", "values": [{"distance_Å": 0.9, "all_electrons_eV": 208.5, "VASP_eV": {"As and Br at 400 eV": 192.3, "As_d and Br at 400 eV": 223.4, "As_sv_GW and Br_GW at 900 eV": 171.9}, "error_in_%": {"As and Br at 400 eV": -7.8, "As_d and Br at 400 eV": 7.1, "As_sv_GW and Br_GW at 900 eV": -17.5}}, {"distance_Å": 1.0, "all_electrons_eV": 133.8, "VASP_eV": {"As and Br at 400 eV": 138.4, "As_d and Br at 400 eV": 147.8, "As_sv_GW and Br_GW at 900 eV": 110.7}, "error_in_%": {"As and Br at 400 eV": 3.5, "As_d and Br at 400 eV": 10.5, "As_sv_GW and Br_GW at 900 eV": -17.3}}, {"distance_Å": 1.1, "all_electrons_eV": 87.44, "VASP_eV": {"As and Br at 400 eV": 96.06, "As_d and Br at 400 eV": 96.97, "As_sv_GW and Br_GW at 900 eV": 75.44}, "error_in_%": {"As and Br at 400 eV": 9.9, "As_d and Br at 400 eV": 10.9, "As_sv_GW and Br_GW at 900 eV": -13.7}}, {"distance_Å": 1.2, "all_electrons_eV": 57.04, "VASP_eV": {"As and Br at 400 eV": 63.94, "As_d and Br at 400 eV": 62.68, "As_sv_GW and Br_GW at 900 eV": 52.54}, "error_in_%": {"As and Br at 400 eV": 12.1, "As_d and Br at 400 eV": 9.9, "As_sv_GW and Br_GW at 900 eV": -7.9}}, {"distance_Å": 1.3, "all_electrons_eV": 36.56, "VASP_eV": {"As and Br at 400 eV": 40.77, "As_d and Br at 400 eV": 39.66, "As_sv_GW and Br_GW at 900 eV": 35.78}, "error_in_%": {"As and Br at 400 eV": 11.5, "As_d and Br at 400 eV": 8.5, "As_sv_GW and Br_GW at 900 eV": -2.1}}, {"distance_Å": 1.4, "all_electrons_eV": 22.66, "VASP_eV": {"As and Br at 400 eV": 24.84, "As_d and Br at 400 eV": 24.27, "As_sv_GW and Br_GW at 900 eV": 23.02}, "error_in_%": {"As and Br at 400 eV": 9.6, "As_d and Br at 400 eV": 7.1, "As_sv_GW and Br_GW at 900 eV": 1.6}}, {"distance_Å": 1.5, "all_electrons_eV": 13.28, "VASP_eV": {"As and Br at 400 eV": 14.3, "As_d and Br at 400 eV": 14.05, "As_sv_GW and Br_GW at 900 eV": 13.64}, "error_in_%": {"As and Br at 400 eV": 7.7, "As_d and Br at 400 eV": 5.8, "As_sv_GW and Br_GW at 900 eV": 2.7}}, {"distance_Å": 1.6, "all_electrons_eV": 7.002, "VASP_eV": {"As and Br at 400 eV": 7.46, "As_d and Br at 400 eV": 7.332, "As_sv_GW and Br_GW at 900 eV": 7.144}, "error_in_%": {"As and Br at 400 eV": 6.5, "As_d and Br at 400 eV": 4.7, "As_sv_GW and Br_GW at 900 eV": 2.0}}, {"distance_Å": 1.8, "all_electrons_eV": 0.179, "VASP_eV": {"As and Br at 400 eV": 0.269, "As_d and Br at 400 eV": 0.204, "As_sv_GW and Br_GW at 900 eV": 0.174}}, {"distance_Å": 2.0, "all_electrons_eV": -2.525, "VASP_eV": {"As and Br at 400 eV": -2.521, "As_d and Br at 400 eV": -2.532, "As_sv_GW and Br_GW at 900 eV": -2.536}}, {"distance_Å": 2.2, "all_electrons_eV": -3.333, "VASP_eV": {"As and Br at 400 eV": -3.341, "As_d and Br at 400 eV": -3.343, "As_sv_GW and Br_GW at 900 eV": -3.345}}]}, "run_times": ["a free atom's levels in PySCF, in r²SCAN and then Hartree–Fock, to choose its frozen core, 2 runs (1 atoms): 3 to 5 s each on 16 vCPUs (AMD EPYC, Intel Xeon).", "all-electron runs of a free atom in PySCF: a search of its configurations in r²SCAN, and then LDA, PBE0, ωB97M-V, Hartree–Fock, MP2 and CCSD(T), 2 runs (1 atoms): 13 to 27 s each on 16 vCPUs (AMD EPYC, Intel Xeon).", "all-electron runs of the pair at each distance in PySCF: a search of its configurations in r²SCAN, and then LDA, PBE0, ωB97M-V, Hartree–Fock, MP2 and CCSD(T) (2 atoms): 2,129 s on 32 vCPUs (AMD EPYC).", "a search of the pair's configurations, in all-electron Hartree–Fock in PySCF (2 atoms): 504 s on 16 vCPUs (Intel Xeon).", "all-electron r²SCAN single points without spin in PySCF, of the pair and its atoms (2 atoms): 69 s on 16 vCPUs (AMD EPYC)."]}